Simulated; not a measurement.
{"formula": "Tl3NbS4", "space_group": "I-43m", "property": "effective masses", "method": {"name": "r²SCAN+rVV10 without spin–orbit coupling or phonons, as the bare bands' conductivity masses, averaged over each edge's carriers at 300 K", "program": "The DFT code and BoltzTraP2 26.3.1", "known_error": "Without spin–orbit coupling, masses in compounds of Tl, Pb, Bi, Po or At can be far off, and in our tests on two lead chalcogenides were about four times the measured ones or more."}, "notes": ["The distance to the next band is the least at one k-point, among the states within 0.1 eV of the edge.", "Spin–orbit coupling on its heavy atoms can change the masses markedly.", "The remaining notes are on the crystal's structure and ground state.", "The gap in r²SCAN+rVV10 is typically 20 to 30% too narrow, by our tests.", "With spin–orbit coupling a gap in r²SCAN+rVV10 is usually too narrow, so it needn't be nearer the real one than the gap without."], "caution": "Some of these results are doubtful; see the notes after them.", "values": {"electron_mass_mₑ": 1.7, "electron_density_of_states_mass_mₑ": 5.9, "effective_density_of_conduction_states_at_300_K_per_cm3": 3.6e+20, "conduction_bottom_at": "N", "distance_to_the_next_conduction_band_eV": 0.06, "hole_mass_mₑ": 0.95, "hole_density_of_states_mass_mₑ": 3.5, "effective_density_of_valence_states_at_300_K_per_cm3": 1.6e+20, "valence_top_at": "N", "distance_to_the_next_valence_band_eV": 0.27}, "structure": {"cell": {"a": 7.638}, "sites": [["Tl", "6b", 0, 0.5, 0.5], ["Nb", "2a", 0, 0, 0], ["S", "8c", 0.1726, 0.1726, 0.1726]], "relaxed_in": "r²SCAN+rVV10", "starting_structure": "a calculated one from the Materials Project"}, "ground_state": {"method": "r²SCAN+rVV10", "program": "dft", "energy_above_hull_meV_per_atom": 0, "magnetic_order": "none"}, "notes_on_the_results": {"notes": ["With spin–orbit coupling the conduction bottom is at H, so the electrons' masses may differ from these."]}, "run_times": {"this_property": ["r²SCAN+rVV10 single point with band energies (8 atoms, 4×4×4 k-mesh, bands at 20 k-points): 10 s on 4 vCPUs (AMD EPYC).", "r²SCAN+rVV10 single point with band energies, 4 runs (8 atoms, 4×4×4 k-mesh): from 8 s (bands at 110 k-points) to 18 s (bands at 320 k-points) on 16 vCPUs (AMD EPYC), summing to 48 s.", "BoltzTraP2, band interpolation and Boltzmann transport (8 atoms, 8 bands, 349 irreducible k-points): 8 s on 4 vCPUs (AMD EPYC).", "Together these used 14 vCPU-minutes."]}}